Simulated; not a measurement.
{"formula": "Cu(O2)(SeO3)", "space_group": "P2_1/c", "property": "band gap", "method": {"name": "HSE06, without phonons or spin–orbit coupling", "program": "dft", "known_error": "In our tests on nine magnetic oxides of copper, HSE06's gap was always wider than the measured one, by 1.4 eV on average."}, "notes": ["Whether the gap is direct is judged in the zone of the magnetic cell, which is twice as large as the crystal's primitive cell and folds its bands.", "Excitations within a partly filled d shell can absorb light far below this gap.", "The remaining notes are on the crystal's structure and ground state.", "r²SCAN can choose the wrong magnetic order, or give one to a crystal that really has none."], "caution": "The crystal's structure or ground state is in some doubt; see the notes after the results.", "structure": {"cell": {"a": 5.324, "b": 10.476, "c": 6.878, "beta": 108.53}, "sites": [["Cu", "4e", 0.0504, 0.1192, -0.1142], ["Se", "4e", 0.3661, 0.6562, 0.378], ["O", "4e", 0.1488, 0.7224, 0.8533], ["O", "4e", 0.2216, 0.5464, 0.5108], ["O", "4e", 0.2816, 0.0486, 0.563], ["O", "4e", 0.1626, 0.0555, 0.3825], ["O", "4e", 0.379, 0.2048, -0.0835]], "relaxed_in": "r²SCAN", "starting_structure": "a calculated one from the Alexandria database"}, "values": {"band_gap_eV": 3.36, "gap_type": "direct", "least_direct_gap_eV": 3.36, "sizes_of_the_largest_moments_within_atomic_spheres_μB": {"Cu": 0.76, "O": 0.56}}, "ground_state": {"method": "r²SCAN", "program": "dft", "energy_above_hull_meV_per_atom": 81, "band_gap_eV": 1.29, "magnetic_order": "antiferromagnetic"}, "notes_on_the_results": {"notes": ["The remaining notes are on the crystal's structure and ground state.", "The crystal's relaxation moved far from the starting structure."]}, "run_times": {"this_property": ["HSE06 single point with band energies (56 atoms, 6 k-points, bands at 7 k-points, spin-polarised): 1.9 min on 32 vCPUs (Intel Xeon)."]}}